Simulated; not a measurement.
{"material": "ScRh on CdS(10-10)", "family": "metallic compounds on III–V and II–VI semiconductors", "design": {"semiconductor": "CdS", "face": "(10-10)", "contact": "ScRh"}, "name": "ScRh on CdS(10-10)", "semiconductor": "CdS", "semiconductor_face": "(10-10)", "contact": "ScRh", "contact_structure": "relaxed from COD 2310892", "contact_space_group": "Pm-3m", "spin": "none, so any magnetic order is left out", "terminating_element": null, "segregated_element": null, "method": "Periodic cells of alternating semiconductor and contact, each with two interfaces and its own orientation of the contact, which takes the strain. The learned potential PET-MAD chose each cell's endings and arrangement. Our DFT code then relaxed all but the semiconductor's middle in r²SCAN (PAW, 480 eV). A barrier joins r²SCAN's Fermi level to the bulk's HSE06 band edges through the electrostatic potential in that middle, with spin–orbit coupling in the valence edge. It and the interface energy are means of the cell's two interfaces. The interface energy is against the bulk semiconductor and the strained contact, whose strain energy is the learned potential's, at the chemical potentials given, which are in the middle of any range that is left free, and against the pure element for any added atoms. That with no reservoir has each cell at the potentials that favour it least, of those that the two crystals allow. A relaxation has settled once its forces are under 0.12 eV/Å and the next step promises under 0.03 eV, or once they are under 0.35 eV/Å and two steps have gained under 0.03 eV.", "check_against_measurements": {"summary": "This method failed its comparison with measurements on such contacts. Against 47 published barriers of cleanly laid contacts on III–V crystals, nearly all pure metals and two on an antimony-covered face, it was 0.30 eV off (root mean square), and 0.19 eV too low on average. The difference between two contacts on one crystal was 0.22 eV off, which is worse than the 0.17 eV of predicting none, though the difference between two semiconductors under one metal did beat that. These compounds, the ordered alloys and interface energies are unchecked. So these values are this method's, and aren't known to be a real contact's.", "properties": {}}, "notes": ["every interface is clean and at 0 K; the search lets the outer 3 to 4 Å of each crystal mix, which for a reactive metal can take up most or all of the contact, as that may be only 11 Å thick", "the search is short and can miss the lowest arrangement, and the barriers have no image lowering or band bending", "the k-mesh is shifted to leave out the zone's centre, so states at a band's very edge aren't sampled; a negative barrier means that the Fermi level lies in the band, and its size is rough", "VASP supplied the band edges' small steps from the k-mesh to the true extrema, and the spin–orbit shift", "the comparison with measurements above has no II–VI crystal; in a separate one, electron barriers on ZnS, ZnTe and CdTe were nearly 0.4 eV too low"], "caution": "Some of these results are doubtful; see the notes after them.", "electron_barrier_eV": 0.03, "hole_barrier_eV": 2.14, "hse06_band_gap_eV": 2.16, "interface_energy_J_per_m2": -0.48, "interface_energy_with_no_reservoir_J_per_m2": 0.7, "values_are": "means over the cells", "cells_without_a_result": 0, "barrier_standard_error_eV": 0.12, "barrier_standard_error_is": "from the difference between a cell's two interfaces", "chemical_potentials_against_the_elements_eV": {"Cd": -0.81, "S": -0.81, "Sc": -1.09, "Rh": -1.09}, "cells": [{"contact_face": "(111)", "contact_strains_percent": [6.1, -0.5], "area_angstrom2": 56.5, "formula": "Cd26Rh21S32Sc25", "electron_barrier_eV": -0.04, "hole_barrier_eV": 2.2, "interface_energy_J_per_m2": -0.63, "rough_electron_barriers_at_the_semiconductors_upper_and_lower_faces_from_the_field_in_its_middle_eV": [-0.32, 0.24], "depth_of_the_deepest_atom_whose_bonding_differs_from_the_bulks_angstrom": 3.4, "k_mesh": [4, 4, 1], "largest_force_eV_per_angstrom": 0.05, "relaxation_settled": true, "thickest_mixed_layer_angstrom": 1.2, "contact_atoms": 46, "contact_atoms_over_3.6_angstrom_from_the_semiconductors": 26, "structure_from_the_learned_potential": {"lattice_angstrom": [[4.17, 6.778, 0.0], [-4.17, 6.778, 0.0], [0.563, 2.277, 39.821]], "species": ["Rh", "Rh", "Rh", "Sc", "Sc", "Sc", "Rh", "Rh", "Rh", "Sc", "Sc", "Sc", "Cd", "S", "S", "S", "Sc", "S", "S", "S", "Cd", "Cd", "Cd", "S", "Cd", "S", "Cd", "S", "Cd", "S", "Cd", "S", "Cd", "S", "Cd", "S", "Cd", "S", "Cd", "S", "Cd", "S", "Cd", "S", "Cd", "S", "Cd", "S", "Cd", "S", "Cd", "S", "Cd", "S", "Cd", "S", "Cd", "S", "Cd", "S", "S", "Cd", "Cd", "S", "Cd", "S", "S", "Sc", "S", "Cd", "S", "S", "Sc", "Sc", "Rh", "Rh", "Rh", "Sc", "Sc", "Sc", "Rh", "Rh", "Rh", "Sc", "Sc", "Sc", "Rh", "Rh", "Rh", "Sc", "Sc", "Sc", "Rh", "Rh", "Rh", "Sc", "Sc", "Sc", "Rh", "Rh", "Rh", "Sc", "Sc", "Sc"], "cartesian_positions_angstrom": [[-1.799, 9.512, -14.88], [2.424, 7.269, -14.842], [-1.808, 4.963, -14.823], [-0.345, 7.189, -14.122], [-0.384, 2.89, -14.039], [-0.45, 11.703, -13.862], [-3.135, 7.18, -13.316], [1.031, 9.355, -13.101], [1.086, 5.195, -13.021], [-1.972, 9.186, -12.227], [2.85, 7.525, -12.195], [-1.958, 5.008, -11.967], [0.225, 7.293, -11.219], [0.198, 3.706, -11.312], [0.004, 10.603, -11.27], [-2.216, 7.169, -10.576], [2.182, 4.902, -10.18], [2.346, 7.32, -9.772], [2.078, 4.178, -7.799], [-2.085, 4.142, -8.041], [2.078, 6.69, -7.258], [-2.125, 6.615, -7.833], [-0.152, 3.455, -6.635], [0.092, 0.884, -6.583], [0.142, 10.225, -6.637], [-0.113, 7.649, -6.62], [0.0, 0.003, -4.214], [0.0, 11.004, -4.214], [0.0, 6.781, -4.214], [0.0, 4.226, -4.214], [2.085, 3.392, -3.01], [-2.085, 7.615, -3.01], [-2.085, 3.392, -3.01], [2.085, 7.615, -3.01], [-2.085, 6.781, -0.602], [-2.085, 4.226, -0.602], [2.085, 6.781, -0.602], [2.085, 4.226, -0.602], [0.0, 10.169, 0.602], [0.0, 7.615, 0.602], [0.0, 3.392, 0.602], [0.0, 0.837, 0.602], [0.0, 6.781, 3.01], [0.0, 4.226, 3.01], [0.0, 0.003, 3.01], [0.0, 11.004, 3.01], [-2.085, 3.392, 4.214], [2.085, 7.615, 4.214], [2.085, 3.392, 4.214], [-2.085, 7.615, 4.214], [2.076, 6.78, 6.601], [2.086, 4.222, 6.632], [-2.062, 6.75, 6.576], [-2.081, 4.196, 6.643], [-0.01, 10.092, 7.748], [0.022, 0.834, 7.768], [0.014, 3.388, 7.811], [-0.01, 7.548, 7.874], [-4.042, 6.689, 10.078], [0.025, 10.917, 10.181], [0.002, 4.206, 10.271], [-0.096, 6.768, 10.294], [-2.059, 10.102, 11.328], [2.174, 7.463, 11.305], [2.106, 10.01, 11.328], [-2.167, 7.602, 11.54], [-2.575, 4.568, 13.515], [2.658, 6.532, 13.594], [2.255, 4.036, 13.964], [-2.517, 7.23, 14.139], [0.252, 7.087, 14.146], [-0.668, 1.929, 14.618], [-0.236, 4.632, 14.722], [0.306, 9.629, 14.88], [1.488, 2.619, 15.881], [-2.657, 5.035, 15.978], [1.739, 7.346, 16.017], [2.933, 5.041, 16.668], [-1.118, 7.225, 16.753], [-1.235, 2.756, 16.976], [0.196, 5.004, 17.572], [0.129, 9.547, 17.591], [0.185, 0.464, 17.718], [1.579, 7.244, 18.627], [-2.638, 5.042, 18.615], [1.588, 2.742, 18.532], [2.94, 5.0, 19.455], [-1.219, 2.763, 19.571], [-1.197, 7.27, 19.474], [0.164, 9.531, 20.366], [0.182, 0.498, 20.383], [0.178, 5.003, 20.374], [1.553, 7.271, 21.317], [-2.606, 5.014, 21.326], [1.575, 2.756, 21.268], [2.959, 5.014, 22.19], [-1.216, 2.759, 22.236], [-1.212, 7.263, 22.214], [0.173, 9.522, 23.074], [0.165, 0.487, 23.143], [0.177, 5.028, 23.111], [1.622, 7.277, 24.011], [-2.609, 5.029, 24.036], [1.522, 2.74, 23.964]]}, "structure_relaxed_in_r2scan": {"lattice_angstrom": [[4.17, 6.778, 0.0], [-4.17, 6.778, 0.0], [0.579, 2.269, 39.913]], "species": ["Rh", "Rh", "Rh", "Sc", "Sc", "Sc", "Rh", "Rh", "Rh", "Sc", "Sc", "Sc", "Cd", "S", "S", "S", "Sc", "S", "S", "S", "Cd", "Cd", "Cd", "S", "Cd", "S", "Cd", "S", "Cd", "S", "Cd", "S", "Cd", "S", "Cd", "S", "Cd", "S", "Cd", "S", "Cd", "S", "Cd", "S", "Cd", "S", "Cd", "S", "Cd", "S", "Cd", "S", "Cd", "S", "Cd", "S", "Cd", "S", "Cd", "S", "S", "Cd", "Cd", "S", "Cd", "S", "S", "Sc", "S", "Cd", "S", "S", "Sc", "Sc", "Rh", "Rh", "Rh", "Sc", "Sc", "Sc", "Rh", "Rh", "Rh", "Sc", "Sc", "Sc", "Rh", "Rh", "Rh", "Sc", "Sc", "Sc", "Rh", "Rh", "Rh", "Sc", "Sc", "Sc", "Rh", "Rh", "Rh", "Sc", "Sc", "Sc"], "cartesian_positions_angstrom": [[-1.844, 9.527, -14.987], [2.381, 7.287, -14.949], [-1.844, 4.988, -14.946], [-0.405, 7.222, -14.184], [-0.424, 2.953, -14.055], [-0.495, 11.657, -13.926], [-3.155, 7.198, -13.516], [1.055, 9.322, -13.173], [1.106, 5.289, -13.091], [-2.061, 9.029, -12.158], [2.883, 7.476, -12.31], [-2.037, 5.237, -11.958], [0.278, 7.353, -11.242], [0.175, 3.791, -11.454], [-0.012, 10.618, -11.426], [-2.047, 7.229, -10.287], [2.185, 4.898, -10.292], [2.454, 7.307, -9.853], [2.069, 4.181, -7.863], [-2.091, 4.121, -8.001], [2.103, 6.701, -7.366], [-2.082, 6.601, -7.769], [-0.117, 3.431, -6.66], [0.097, 0.871, -6.559], [0.097, 10.216, -6.663], [-0.062, 7.644, -6.587], [0.0, 0.003, -4.214], [0.0, 11.004, -4.214], [0.0, 6.781, -4.214], [0.0, 4.226, -4.214], [2.085, 3.392, -3.01], [-2.085, 7.615, -3.01], [-2.085, 3.392, -3.01], [2.085, 7.615, -3.01], [-2.085, 6.781, -0.602], [-2.085, 4.226, -0.602], [2.085, 6.781, -0.602], [2.085, 4.226, -0.602], [0.0, 10.169, 0.602], [0.0, 7.615, 0.602], [0.0, 3.392, 0.602], [0.0, 0.837, 0.602], [0.0, 6.781, 3.01], [0.0, 4.226, 3.01], [0.0, 0.003, 3.01], [0.0, 11.004, 3.01], [-2.085, 3.392, 4.214], [2.085, 7.615, 4.214], [2.085, 3.392, 4.214], [-2.085, 7.615, 4.214], [2.091, 6.767, 6.61], [2.094, 4.215, 6.624], [-2.049, 6.746, 6.588], [-2.07, 4.196, 6.631], [0.002, 10.09, 7.766], [0.035, 0.836, 7.756], [0.019, 3.388, 7.836], [0.008, 7.547, 7.864], [-4.018, 6.698, 10.095], [0.056, 10.922, 10.167], [0.013, 4.206, 10.268], [-0.028, 6.766, 10.311], [-2.035, 10.108, 11.337], [2.224, 7.453, 11.335], [2.123, 10.002, 11.384], [-2.114, 7.608, 11.504], [-2.614, 4.606, 13.507], [2.684, 6.508, 13.683], [2.224, 4.024, 13.925], [-2.51, 7.252, 14.141], [0.263, 7.101, 14.156], [-0.692, 1.992, 14.582], [-0.248, 4.638, 14.708], [0.261, 9.629, 14.858], [1.473, 2.609, 15.878], [-2.71, 5.035, 15.981], [1.772, 7.305, 16.021], [2.92, 5.014, 16.709], [-1.089, 7.233, 16.751], [-1.246, 2.762, 16.967], [0.192, 5.007, 17.608], [0.141, 9.547, 17.607], [0.184, 0.473, 17.718], [1.569, 7.245, 18.645], [-2.632, 5.059, 18.623], [1.588, 2.739, 18.539], [2.945, 5.01, 19.476], [-1.228, 2.767, 19.564], [-1.203, 7.276, 19.478], [0.154, 9.541, 20.37], [0.167, 0.51, 20.397], [0.163, 5.006, 20.398], [1.533, 7.28, 21.325], [-2.632, 5.021, 21.325], [1.558, 2.769, 21.258], [2.946, 5.027, 22.215], [-1.258, 2.769, 22.244], [-1.232, 7.27, 22.222], [0.155, 9.534, 23.076], [0.129, 0.497, 23.141], [0.143, 5.043, 23.12], [1.589, 7.288, 24.041], [-2.629, 5.04, 24.067], [1.485, 2.756, 23.937]]}}, {"contact_face": "(100)", "contact_strains_percent": [5.6, -2.6], "area_angstrom2": 84.8, "formula": "Cd38Rh32S43Sc40", "electron_barrier_eV": 0.08, "hole_barrier_eV": 2.09, "interface_energy_J_per_m2": -0.31, "rough_electron_barriers_at_the_semiconductors_upper_and_lower_faces_from_the_field_in_its_middle_eV": [-0.16, 0.31], "depth_of_the_deepest_atom_whose_bonding_differs_from_the_bulks_angstrom": 4.1, "k_mesh": [4, 2, 1], "largest_force_eV_per_angstrom": 0.082, "relaxation_settled": true, "thickest_mixed_layer_angstrom": 3.3, "contact_atoms": 72, "contact_atoms_over_3.6_angstrom_from_the_semiconductors": 42, "structure_from_the_learned_potential": {"lattice_angstrom": [[0.0, 6.778, 0.0], [-12.511, 0.0, 0.0], [-0.198, -3.398, 39.113]], "species": ["Sc", "Sc", "Sc", "Sc", "Sc", "Sc", "Sc", "Sc", "Rh", "Rh", "Rh", "Rh", "Rh", "Rh", "Rh", "Rh", "Sc", "Cd", "Sc", "Sc", "Sc", "Sc", "Sc", "Sc", "S", "S", "S", "S", "S", "S", "Cd", "Cd", "Sc", "Cd", "S", "Cd", "S", "Cd", "S", "Cd", "Cd", "S", "Cd", "S", "Cd", "S", "Cd", "S", "Cd", "S", "Cd", "S", "Cd", "S", "Cd", "S", "Cd", "S", "Cd", "S", "Cd", "S", "Cd", "S", "Cd", "S", "Cd", "S", "Cd", "S", "Cd", "S", "Cd", "S", "Cd", "S", "Cd", "S", "Cd", "S", "Cd", "S", "Cd", "S", "Cd", "S", "Cd", "S", "Cd", "S", "S", "Cd", "S", "Cd", "Cd", "Cd", "S", "Cd", "Cd", "S", "S", "S", "S", "S", "S", "Sc", "Sc", "Sc", "Sc", "Sc", "Sc", "Sc", "Sc", "Rh", "Rh", "Rh", "Rh", "Rh", "Rh", "Rh", "Rh", "Sc", "Sc", "Sc", "Sc", "Sc", "Sc", "Sc", "Sc", "Rh", "Rh", "Rh", "Rh", "Rh", "Rh", "Rh", "Rh", "Sc", "Sc", "Sc", "Sc", "Sc", "Sc", "Sc", "Sc", "Rh", "Rh", "Rh", "Rh", "Rh", "Rh", "Rh", "Rh"], "cartesian_positions_angstrom": [[-9.166, 1.285, -16.285], [-6.029, 4.673, -16.323], [-9.176, 4.671, -16.317], [-12.31, 4.675, -16.268], [-12.309, 1.3, -16.259], [-2.91, 4.685, -16.255], [-6.034, 1.266, -16.247], [-2.921, 1.285, -16.224], [-7.624, 3.032, -14.769], [-7.646, 6.279, -14.759], [-10.712, 6.38, -14.726], [-4.449, 3.022, -14.728], [-4.477, 6.288, -14.691], [-1.348, 6.38, -14.688], [-10.712, 2.983, -14.647], [-1.359, 2.995, -14.651], [-9.04, 1.356, -13.11], [-6.186, 1.319, -13.174], [-12.221, 4.687, -13.109], [-9.06, 4.671, -13.158], [-6.064, 4.516, -13.112], [-12.21, 1.323, -13.082], [-3.005, 4.643, -12.923], [-3.113, 1.37, -12.876], [-1.368, 6.413, -12.195], [-10.581, 6.388, -12.105], [-1.225, 2.992, -12.025], [-4.624, 6.349, -11.826], [-4.458, 3.077, -11.304], [-7.639, 4.713, -11.066], [-9.694, 2.836, -10.444], [-7.272, 0.871, -10.444], [-5.528, 4.844, -9.911], [-2.341, 2.19, -9.622], [-2.072, 4.252, -7.957], [-6.257, 0.249, -7.921], [-10.418, 4.107, -8.053], [-2.151, 0.013, -8.083], [-6.18, 4.276, -7.639], [-10.448, 6.503, -7.38], [-8.406, 3.44, -6.632], [-8.383, 0.876, -6.603], [-4.025, 3.368, -6.568], [-4.177, 0.836, -6.585], [-12.51, 3.399, -6.664], [-12.554, 0.807, -6.652], [-4.17, 0.003, -4.214], [-4.17, 4.226, -4.214], [-12.511, 0.003, -4.214], [-12.511, 4.226, -4.214], [-8.341, 0.003, -4.214], [-8.341, 4.226, -4.214], [-6.256, 3.392, -3.01], [-6.256, 0.837, -3.01], [-2.085, 3.392, -3.01], [-2.085, 0.837, -3.01], [-10.426, 3.392, -3.01], [-10.426, 0.837, -3.01], [-2.085, 0.003, -0.602], [-2.085, 4.226, -0.602], [-10.426, 0.003, -0.602], [-10.426, 4.226, -0.602], [-6.256, 0.003, -0.602], [-6.256, 4.226, -0.602], [-4.17, 3.392, 0.602], [-4.17, 0.837, 0.602], [-12.511, 3.392, 0.602], [-12.511, 0.837, 0.602], [-8.341, 3.392, 0.602], [-8.341, 0.837, 0.602], [-12.511, 0.003, 3.01], [-12.511, 4.226, 3.01], [-8.341, 0.003, 3.01], [-8.341, 4.226, 3.01], [-4.17, 0.003, 3.01], [-4.17, 4.226, 3.01], [-2.085, 3.392, 4.214], [-2.085, 0.837, 4.214], [-10.426, 3.392, 4.214], [-10.426, 0.837, 4.214], [-6.256, 3.392, 4.214], [-6.256, 0.837, 4.214], [-10.471, 0.006, 6.602], [-10.335, 4.186, 6.662], [-6.404, -0.072, 6.579], [-6.228, 4.157, 6.711], [-2.062, 0.036, 6.604], [-2.073, 4.266, 6.552], [0.002, 3.202, 7.352], [-4.247, 0.947, 7.661], [-8.399, 0.731, 7.942], [-4.106, 3.489, 7.977], [-0.035, 0.79, 7.948], [-8.26, 3.319, 8.117], [-8.964, 5.594, 9.667], [-3.944, 6.434, 9.668], [-2.866, 4.306, 10.007], [-11.688, 6.248, 10.159], [-7.97, 3.057, 11.004], [-4.787, 6.453, 12.137], [-8.031, 6.302, 12.129], [-1.363, 6.408, 12.256], [-10.773, 2.928, 12.285], [-4.817, 2.946, 12.36], [-1.45, 2.913, 12.455], [-3.113, 4.669, 12.818], [-6.389, 1.294, 13.29], [-3.13, 1.251, 13.286], [-9.343, 1.245, 13.474], [-6.312, 4.693, 13.338], [0.101, 4.68, 13.357], [0.119, 1.244, 13.456], [-9.356, 4.652, 13.509], [-4.705, 6.338, 14.869], [-1.558, 6.332, 14.888], [-4.696, 2.969, 14.9], [-7.825, 2.975, 14.958], [-10.905, 6.336, 14.965], [-1.511, 2.972, 14.957], [-10.924, 2.97, 15.04], [-7.79, 6.358, 15.018], [-3.118, 4.659, 16.416], [-3.114, 1.265, 16.491], [-6.216, 1.278, 16.512], [-6.219, 4.66, 16.537], [0.001, 4.668, 16.563], [-0.002, 1.263, 16.58], [-9.363, 1.272, 16.606], [-9.361, 4.659, 16.622], [-4.669, 2.966, 18.061], [-1.56, 2.968, 18.09], [-10.938, 2.963, 18.14], [-7.798, 2.961, 18.117], [-4.669, 6.353, 18.069], [-1.565, 6.35, 18.092], [-10.938, 6.356, 18.135], [-7.797, 6.358, 18.121], [-3.116, 1.272, 19.675], [0.004, 1.275, 19.708], [-9.365, 1.271, 19.703], [-6.231, 1.267, 19.663], [-3.117, 4.662, 19.66], [0.006, 4.662, 19.704], [-9.365, 4.664, 19.711], [-6.234, 4.663, 19.682], [-4.677, 2.983, 21.238], [-1.559, 2.981, 21.275], [-10.942, 2.98, 21.273], [-7.795, 2.98, 21.239], [-4.676, 6.335, 21.226], [-1.561, 6.35, 21.269], [-10.944, 6.348, 21.259], [-7.796, 6.338, 21.247]]}, "structure_relaxed_in_r2scan": {"lattice_angstrom": [[0.0, 6.778, 0.0], [-12.511, 0.0, 0.0], [-0.203, -3.381, 39.359]], "species": ["Sc", "Sc", "Sc", "Sc", "Sc", "Sc", "Sc", "Sc", "Rh", "Rh", "Rh", "Rh", "Rh", "Rh", "Rh", "Rh", "Sc", "Cd", "Sc", "Sc", "Sc", "Sc", "Sc", "Sc", "S", "S", "S", "S", "S", "S", "Cd", "Cd", "Sc", "Cd", "S", "Cd", "S", "Cd", "S", "Cd", "Cd", "S", "Cd", "S", "Cd", "S", "Cd", "S", "Cd", "S", "Cd", "S", "Cd", "S", "Cd", "S", "Cd", "S", "Cd", "S", "Cd", "S", "Cd", "S", "Cd", "S", "Cd", "S", "Cd", "S", "Cd", "S", "Cd", "S", "Cd", "S", "Cd", "S", "Cd", "S", "Cd", "S", "Cd", "S", "Cd", "S", "Cd", "S", "Cd", "S", "S", "Cd", "S", "Cd", "Cd", "Cd", "S", "Cd", "Cd", "S", "S", "S", "S", "S", "S", "Sc", "Sc", "Sc", "Sc", "Sc", "Sc", "Sc", "Sc", "Rh", "Rh", "Rh", "Rh", "Rh", "Rh", "Rh", "Rh", "Sc", "Sc", "Sc", "Sc", "Sc", "Sc", "Sc", "Sc", "Rh", "Rh", "Rh", "Rh", "Rh", "Rh", "Rh", "Rh", "Sc", "Sc", "Sc", "Sc", "Sc", "Sc", "Sc", "Sc", "Rh", "Rh", "Rh", "Rh", "Rh", "Rh", "Rh", "Rh"], "cartesian_positions_angstrom": [[-9.164, 1.281, -16.338], [-6.023, 4.652, -16.349], [-9.168, 4.654, -16.375], [-12.317, 4.663, -16.314], [-12.322, 1.295, -16.308], [-2.917, 4.658, -16.258], [-6.033, 1.255, -16.271], [-2.936, 1.28, -16.24], [-7.618, 3.037, -14.792], [-7.618, 6.251, -14.8], [-10.698, 6.382, -14.774], [-4.471, 2.999, -14.75], [-4.47, 6.262, -14.785], [-1.362, 6.376, -14.738], [-10.72, 2.982, -14.724], [-1.372, 2.983, -14.672], [-9.01, 1.397, -13.125], [-6.154, 1.229, -13.197], [-12.231, 4.679, -13.14], [-9.034, 4.675, -13.176], [-6.024, 4.537, -13.08], [-12.215, 1.356, -13.123], [-3.055, 4.662, -12.838], [-3.174, 1.343, -12.821], [-1.358, 6.423, -12.263], [-10.574, 6.401, -12.21], [-1.229, 3.004, -12.017], [-4.58, 6.336, -11.566], [-4.437, 3.047, -11.24], [-7.667, 4.669, -11.067], [-9.778, 2.809, -10.475], [-7.335, 0.854, -10.518], [-5.576, 4.776, -9.874], [-2.287, 2.22, -9.602], [-2.061, 4.267, -7.945], [-6.259, 0.325, -7.99], [-10.414, 4.124, -8.062], [-2.126, 0.034, -8.067], [-6.187, 4.326, -7.566], [-10.428, 6.52, -7.39], [-8.408, 3.44, -6.644], [-8.377, 0.886, -6.583], [-4.025, 3.363, -6.578], [-4.175, 0.841, -6.582], [-12.494, 3.404, -6.677], [-12.524, 0.824, -6.625], [-4.17, 0.003, -4.214], [-4.17, 4.226, -4.214], [-12.511, 0.003, -4.214], [-12.511, 4.226, -4.214], [-8.341, 0.003, -4.214], [-8.341, 4.226, -4.214], [-6.256, 3.392, -3.01], [-6.256, 0.837, -3.01], [-2.085, 3.392, -3.01], [-2.085, 0.837, -3.01], [-10.426, 3.392, -3.01], [-10.426, 0.837, -3.01], [-2.085, 0.003, -0.602], [-2.085, 4.226, -0.602], [-10.426, 0.003, -0.602], [-10.426, 4.226, -0.602], [-6.256, 0.003, -0.602], [-6.256, 4.226, -0.602], [-4.17, 3.392, 0.602], [-4.17, 0.837, 0.602], [-12.511, 3.392, 0.602], [-12.511, 0.837, 0.602], [-8.341, 3.392, 0.602], [-8.341, 0.837, 0.602], [-12.511, 0.003, 3.01], [-12.511, 4.226, 3.01], [-8.341, 0.003, 3.01], [-8.341, 4.226, 3.01], [-4.17, 0.003, 3.01], [-4.17, 4.226, 3.01], [-2.085, 3.392, 4.214], [-2.085, 0.837, 4.214], [-10.426, 3.392, 4.214], [-10.426, 0.837, 4.214], [-6.256, 3.392, 4.214], [-6.256, 0.837, 4.214], [-10.412, 0.026, 6.62], [-10.302, 4.212, 6.626], [-6.429, -0.099, 6.562], [-6.268, 4.132, 6.675], [-1.96, 0.027, 6.566], [-2.052, 4.272, 6.522], [0.048, 3.268, 7.366], [-4.201, 0.828, 7.532], [-8.353, 0.706, 7.965], [-4.139, 3.357, 7.758], [0.01, 0.846, 7.889], [-8.27, 3.294, 8.201], [-9.048, 5.538, 9.707], [-3.876, 6.304, 9.525], [-2.872, 4.068, 9.819], [-11.7, 6.133, 10.015], [-7.915, 2.923, 11.074], [-4.798, 6.541, 11.848], [-8.033, 6.221, 12.091], [-1.113, 6.428, 11.765], [-10.875, 2.982, 12.543], [-4.77, 3.008, 12.72], [-1.56, 2.916, 12.845], [-3.068, 4.714, 12.2], [-6.364, 1.266, 13.337], [-3.163, 1.044, 13.376], [-9.328, 1.227, 13.482], [-6.186, 4.888, 13.444], [-0.068, 4.805, 13.496], [0.007, 1.149, 13.508], [-9.333, 4.682, 13.604], [-4.746, 6.43, 15.131], [-1.588, 6.399, 15.166], [-4.72, 2.982, 15.167], [-7.823, 3.012, 15.109], [-10.931, 6.36, 15.084], [-1.573, 2.964, 15.241], [-10.947, 2.982, 15.152], [-7.811, 6.398, 15.171], [-3.15, 4.672, 16.553], [-3.148, 1.282, 16.668], [-6.249, 1.317, 16.646], [-6.242, 4.69, 16.684], [-0.027, 4.691, 16.702], [-0.028, 1.274, 16.701], [-9.384, 1.297, 16.696], [-9.387, 4.67, 16.734], [-4.69, 2.983, 18.25], [-1.573, 2.979, 18.287], [-10.954, 2.978, 18.284], [-7.818, 2.984, 18.288], [-4.688, 6.362, 18.286], [-1.575, 6.358, 18.316], [-10.946, 6.368, 18.287], [-7.82, 6.37, 18.293], [-3.13, 1.278, 19.871], [-0.012, 1.276, 19.872], [-9.378, 1.28, 19.849], [-6.239, 1.282, 19.839], [-3.132, 4.671, 19.846], [-0.014, 4.681, 19.873], [-9.378, 4.677, 19.868], [-6.239, 4.669, 19.867], [-4.684, 2.987, 21.417], [-1.57, 2.985, 21.474], [-10.949, 2.987, 21.456], [-7.806, 2.988, 21.424], [-4.684, 6.347, 21.438], [-1.569, 6.362, 21.484], [-10.946, 6.365, 21.437], [-7.8, 6.347, 21.421]]}}, {"contact_face": "(210)", "contact_strains_percent": [-2.6, -5.6], "area_angstrom2": 84.8, "formula": "Cd35Rh32S43Sc36", "electron_barrier_eV": 0.04, "hole_barrier_eV": 2.12, "interface_energy_J_per_m2": -0.5, "k_mesh": [4, 2, 1], "largest_force_eV_per_angstrom": 0.092, "relaxation_settled": true, "thickest_mixed_layer_angstrom": 1.9, "contact_atoms": 68, "contact_atoms_over_3.6_angstrom_from_the_semiconductors": 39, "structure_from_the_learned_potential": {"lattice_angstrom": [[0.0, 6.778, 0.0], [-12.511, 0.0, 0.0], [-2.203, 2.065, 36.028]], "species": ["Sc", "Sc", "Sc", "Sc", "Rh", "Rh", "Rh", "Rh", "Sc", "Sc", "Sc", "Sc", "Rh", "Rh", "Rh", "Rh", "Sc", "Sc", "Sc", "S", "S", "Cd", "Cd", "Sc", "S", "S", "S", "S", "S", "S", "Cd", "Cd", "Cd", "Cd", "S", "Cd", "S", "Cd", "S", "Cd", "S", "Cd", "S", "Cd", "S", "Cd", "S", "Cd", "S", "Cd", "S", "Cd", "S", "Cd", "S", "Cd", "S", "Cd", "S", "Cd", "S", "Cd", "S", "Cd", "S", "Cd", "S", "Cd", "S", "Cd", "S", "Cd", "S", "Cd", "S", "Cd", "S", "Cd", "S", "Cd", "S", "Cd", "Cd", "Cd", "S", "S", "S", "S", "S", "Cd", "S", "Cd", "Cd", "Sc", "S", "S", "Sc", "S", "S", "Sc", "Sc", "S", "Rh", "Rh", "Rh", "Rh", "Sc", "Sc", "Sc", "Sc", "Rh", "Rh", "Rh", "Rh", "Sc", "Sc", "Sc", "Sc", "Rh", "Rh", "Rh", "Rh", "Sc", "Sc", "Sc", "Sc", "Rh", "Rh", "Rh", "Rh", "Sc", "Sc", "Sc", "Sc", "Rh", "Rh", "Rh", "Rh", "Sc", "Sc", "Sc", "Sc", "Rh", "Rh", "Rh", "Rh"], "cartesian_positions_angstrom": [[-7.339, 5.939, -14.793], [-4.217, 5.97, -14.734], [-1.093, 5.915, -14.69], [-10.46, 5.824, -14.702], [-8.877, 1.136, -14.103], [-12.025, 1.106, -14.069], [-2.704, 1.219, -13.997], [-5.794, 1.235, -13.977], [-7.292, 3.232, -13.301], [-1.133, 3.133, -13.226], [-4.21, 3.317, -13.188], [-10.437, 2.947, -13.08], [-5.798, 5.392, -12.657], [-2.602, 5.399, -12.565], [-8.868, 5.302, -12.602], [-11.994, 5.192, -12.604], [-4.429, 7.251, -11.643], [-7.972, 0.609, -11.574], [0.118, 0.597, -11.473], [-8.656, 3.334, -11.119], [-12.253, 3.27, -11.044], [-5.821, 3.863, -10.41], [-2.6, 3.644, -10.443], [-10.432, 4.774, -10.22], [-2.171, 0.246, -10.487], [-10.207, 0.465, -10.097], [-6.108, 1.172, -9.948], [-2.135, 4.094, -7.953], [-6.213, 4.302, -7.889], [-10.446, 4.276, -7.747], [-2.116, 6.648, -7.913], [-6.191, 6.814, -7.682], [-10.406, 6.867, -7.54], [-8.269, 3.485, -6.643], [-8.282, 0.932, -6.56], [-4.187, 3.406, -6.612], [-4.064, 0.847, -6.603], [-12.592, 3.394, -6.619], [-12.607, 0.831, -6.648], [-4.17, 0.003, -4.214], [-4.17, 4.226, -4.214], [-12.511, 0.003, -4.214], [-12.511, 4.226, -4.214], [-8.341, 0.003, -4.214], [-8.341, 4.226, -4.214], [-6.256, 3.392, -3.01], [-6.256, 0.837, -3.01], [-2.085, 3.392, -3.01], [-2.085, 0.837, -3.01], [-10.426, 3.392, -3.01], [-10.426, 0.837, -3.01], [-2.085, 0.003, -0.602], [-2.085, 4.226, -0.602], [-10.426, 0.003, -0.602], [-10.426, 4.226, -0.602], [-6.256, 0.003, -0.602], [-6.256, 4.226, -0.602], [-4.17, 3.392, 0.602], [-4.17, 0.837, 0.602], [-12.511, 3.392, 0.602], [-12.511, 0.837, 0.602], [-8.341, 3.392, 0.602], [-8.341, 0.837, 0.602], [-12.511, 0.003, 3.01], [-12.511, 4.226, 3.01], [-8.341, 0.003, 3.01], [-8.341, 4.226, 3.01], [-4.17, 0.003, 3.01], [-4.17, 4.226, 3.01], [-2.085, 3.392, 4.214], [-2.085, 0.837, 4.214], [-10.426, 3.392, 4.214], [-10.426, 0.837, 4.214], [-6.256, 3.392, 4.214], [-6.256, 0.837, 4.214], [-10.397, 0.064, 6.632], [-10.469, 4.245, 6.692], [-6.277, 0.14, 6.722], [-6.418, 4.357, 6.519], [-1.978, 0.032, 6.614], [-2.098, 4.252, 6.534], [-4.293, 3.32, 7.267], [-12.558, 3.28, 7.719], [-8.366, 3.455, 7.912], [-8.388, 0.922, 8.006], [-12.455, 0.76, 8.0], [-4.022, 0.84, 7.914], [-4.797, 4.037, 9.733], [-1.194, 4.252, 9.865], [-3.139, 2.169, 10.061], [-7.974, 4.626, 10.183], [-11.89, 6.347, 10.338], [-9.132, 0.103, 10.402], [-3.244, 5.589, 10.872], [-1.572, 0.721, 11.52], [-4.963, 0.608, 11.604], [-6.161, 3.828, 11.843], [-7.919, 1.913, 11.99], [-11.189, 2.268, 12.06], [-9.483, 4.049, 12.075], [-0.49, 3.916, 12.222], [-3.264, 3.844, 12.824], [-11.152, 5.805, 13.077], [-7.878, 5.76, 13.178], [-4.834, 5.646, 13.253], [-1.804, 5.816, 13.33], [-3.298, 1.291, 13.505], [-9.564, 1.086, 13.725], [-0.186, 1.107, 13.792], [-6.342, 1.106, 13.807], [-7.966, 3.148, 14.464], [-11.123, 3.178, 14.509], [-4.88, 3.156, 14.6], [-1.712, 3.192, 14.645], [-9.525, 5.181, 15.25], [-6.45, 5.177, 15.356], [-0.122, 5.204, 15.368], [-3.309, 5.263, 15.435], [-11.092, 0.474, 16.003], [-1.726, 0.499, 16.035], [-4.856, 0.49, 16.036], [-7.985, 0.486, 16.01], [-0.14, 2.49, 16.798], [-3.297, 2.487, 16.815], [-6.43, 2.509, 16.787], [-9.527, 2.522, 16.714], [-11.088, 4.55, 17.533], [-1.726, 4.546, 17.58], [-4.865, 4.562, 17.598], [-7.984, 4.57, 17.561], [-0.161, 6.577, 18.312], [-3.286, 6.598, 18.347], [-6.414, 6.608, 18.302], [-9.542, 6.609, 18.258], [-11.099, 1.842, 18.996], [-1.726, 1.833, 19.037], [-4.859, 1.855, 19.028], [-7.981, 1.871, 19.002], [-0.154, 3.86, 19.782], [-3.308, 3.882, 19.804], [-6.416, 3.917, 19.824], [-9.528, 3.907, 19.747], [-11.103, 5.894, 20.532], [-1.731, 5.876, 20.581], [-4.867, 5.962, 20.594], [-7.972, 5.963, 20.518]]}, "structure_relaxed_in_r2scan": {"lattice_angstrom": [[0.0, 6.778, 0.0], [-12.511, 0.0, 0.0], [-2.229, 2.098, 36.124]], "species": ["Sc", "Sc", "Sc", "Sc", "Rh", "Rh", "Rh", "Rh", "Sc", "Sc", "Sc", "Sc", "Rh", "Rh", "Rh", "Rh", "Sc", "Sc", "Sc", "S", "S", "Cd", "Cd", "Sc", "S", "S", "S", "S", "S", "S", "Cd", "Cd", "Cd", "Cd", "S", "Cd", "S", "Cd", "S", "Cd", "S", "Cd", "S", "Cd", "S", "Cd", "S", "Cd", "S", "Cd", "S", "Cd", "S", "Cd", "S", "Cd", "S", "Cd", "S", "Cd", "S", "Cd", "S", "Cd", "S", "Cd", "S", "Cd", "S", "Cd", "S", "Cd", "S", "Cd", "S", "Cd", "S", "Cd", "S", "Cd", "S", "Cd", "Cd", "Cd", "S", "S", "S", "S", "S", "Cd", "S", "Cd", "Cd", "Sc", "S", "S", "Sc", "S", "S", "Sc", "Sc", "S", "Rh", "Rh", "Rh", "Rh", "Sc", "Sc", "Sc", "Sc", "Rh", "Rh", "Rh", "Rh", "Sc", "Sc", "Sc", "Sc", "Rh", "Rh", "Rh", "Rh", "Sc", "Sc", "Sc", "Sc", "Rh", "Rh", "Rh", "Rh", "Sc", "Sc", "Sc", "Sc", "Rh", "Rh", "Rh", "Rh", "Sc", "Sc", "Sc", "Sc", "Rh", "Rh", "Rh", "Rh"], "cartesian_positions_angstrom": [[-7.304, 5.939, -14.786], [-4.193, 5.981, -14.742], [-1.058, 5.932, -14.722], [-10.422, 5.822, -14.726], [-8.852, 1.149, -14.097], [-11.988, 1.129, -14.089], [-2.666, 1.247, -14.018], [-5.75, 1.251, -14.01], [-7.267, 3.231, -13.284], [-1.099, 3.157, -13.241], [-4.169, 3.356, -13.199], [-10.423, 2.976, -13.088], [-5.775, 5.424, -12.654], [-2.543, 5.455, -12.607], [-8.84, 5.332, -12.614], [-11.97, 5.238, -12.616], [-4.433, 7.321, -11.654], [-8.11, 0.653, -11.51], [0.047, 0.631, -11.502], [-8.662, 3.361, -11.13], [-12.239, 3.309, -11.064], [-5.811, 3.826, -10.441], [-2.592, 3.687, -10.469], [-10.432, 4.853, -10.294], [-2.204, 0.105, -10.488], [-10.315, 0.544, -10.031], [-6.148, 1.137, -9.947], [-2.133, 4.074, -7.93], [-6.221, 4.28, -7.892], [-10.447, 4.284, -7.784], [-2.129, 6.618, -7.896], [-6.207, 6.786, -7.696], [-10.423, 6.854, -7.515], [-8.295, 3.477, -6.668], [-8.286, 0.925, -6.548], [-4.198, 3.391, -6.621], [-4.085, 0.834, -6.6], [-12.561, 3.394, -6.642], [-12.63, 0.834, -6.625], [-4.17, 0.003, -4.214], [-4.17, 4.226, -4.214], [-12.511, 0.003, -4.214], [-12.511, 4.226, -4.214], [-8.341, 0.003, -4.214], [-8.341, 4.226, -4.214], [-6.256, 3.392, -3.01], [-6.256, 0.837, -3.01], [-2.085, 3.392, -3.01], [-2.085, 0.837, -3.01], [-10.426, 3.392, -3.01], [-10.426, 0.837, -3.01], [-2.085, 0.003, -0.602], [-2.085, 4.226, -0.602], [-10.426, 0.003, -0.602], [-10.426, 4.226, -0.602], [-6.256, 0.003, -0.602], [-6.256, 4.226, -0.602], [-4.17, 3.392, 0.602], [-4.17, 0.837, 0.602], [-12.511, 3.392, 0.602], [-12.511, 0.837, 0.602], [-8.341, 3.392, 0.602], [-8.341, 0.837, 0.602], [-12.511, 0.003, 3.01], [-12.511, 4.226, 3.01], [-8.341, 0.003, 3.01], [-8.341, 4.226, 3.01], [-4.17, 0.003, 3.01], [-4.17, 4.226, 3.01], [-2.085, 3.392, 4.214], [-2.085, 0.837, 4.214], [-10.426, 3.392, 4.214], [-10.426, 0.837, 4.214], [-6.256, 3.392, 4.214], [-6.256, 0.837, 4.214], [-10.425, 0.056, 6.633], [-10.52, 4.252, 6.652], [-6.243, 0.124, 6.721], [-6.424, 4.359, 6.496], [-1.951, 0.039, 6.634], [-2.104, 4.264, 6.526], [-4.298, 3.355, 7.303], [-12.589, 3.271, 7.747], [-8.407, 3.45, 7.835], [-8.373, 0.927, 7.898], [-12.442, 0.765, 8.02], [-4.024, 0.858, 7.869], [-4.81, 4.008, 9.765], [-1.144, 4.296, 9.885], [-3.263, 2.059, 10.129], [-8.072, 4.596, 10.072], [-11.837, 6.33, 10.434], [-9.038, 0.142, 10.302], [-3.207, 5.518, 10.914], [-1.571, 0.722, 11.55], [-4.958, 0.521, 11.637], [-6.273, 3.925, 11.856], [-7.922, 1.892, 11.899], [-11.165, 2.236, 12.099], [-9.472, 4.064, 12.072], [-0.495, 3.869, 12.248], [-3.247, 3.851, 12.838], [-11.154, 5.754, 13.152], [-7.869, 5.677, 13.307], [-4.82, 5.587, 13.307], [-1.778, 5.788, 13.357], [-3.309, 1.303, 13.533], [-9.518, 1.088, 13.74], [-0.173, 1.088, 13.826], [-6.366, 1.105, 13.784], [-7.955, 3.122, 14.545], [-11.103, 3.164, 14.541], [-4.888, 3.123, 14.645], [-1.708, 3.182, 14.684], [-9.522, 5.17, 15.319], [-6.438, 5.183, 15.426], [-0.126, 5.196, 15.42], [-3.307, 5.276, 15.48], [-11.077, 0.47, 16.044], [-1.714, 0.496, 16.08], [-4.865, 0.49, 16.078], [-7.983, 0.488, 16.053], [-0.131, 2.481, 16.854], [-3.296, 2.493, 16.849], [-6.428, 2.514, 16.854], [-9.524, 2.513, 16.795], [-11.083, 4.551, 17.595], [-1.72, 4.553, 17.628], [-4.853, 4.574, 17.658], [-7.982, 4.578, 17.628], [-0.151, 6.586, 18.378], [-3.281, 6.63, 18.407], [-6.411, 6.624, 18.367], [-9.534, 6.613, 18.333], [-11.091, 1.859, 19.069], [-1.713, 1.857, 19.09], [-4.857, 1.886, 19.099], [-7.978, 1.891, 19.077], [-0.151, 3.883, 19.878], [-3.289, 3.911, 19.878], [-6.409, 3.955, 19.904], [-9.533, 3.938, 19.844], [-11.091, 5.931, 20.608], [-1.725, 5.922, 20.634], [-4.858, 6.004, 20.649], [-7.965, 5.998, 20.606]]}}], "notes_on_the_results": {"notes": ["in cells 1, 2 and 3 the two interfaces together are rich in the semiconductor's anions, as the search could choose among a face's endings and add atoms; a real contact with fewer to draw on could have another barrier", "at electron barriers under 0.18 eV the Fermi level is inside r²SCAN's own conduction band, whose electrons may hold the barrier up", "in 2 of its 3 cells the two crystals have mixed, so the interface isn't abrupt: the barrier there is that of the mixed layer found, and not of the contact's own crystal and face, and the interface energy includes the heat of that reaction, as far as this thin cell and short search let it go", "the search could add or remove atoms at the chemical potentials given, as if from a reservoir, and the interface energy includes what that gained; had the two crystals been their only source, with pure elements left over, the same cells would give 0.70 J/m², or less if those elements reacted in turn", "the calculated gap is 0.2 to 0.4 eV narrower than the measured one"]}, "run_times": ["structure search with the learned potential PET-MAD, 4 runs (104 to 195 atoms): 489 to 1,349 s each on 16 vCPUs (AMD EPYC, Intel Xeon).", "r²SCAN relaxation in our DFT code, 3 runs (104 to 153 atoms): 322 to 533 s each on 16 vCPUs (Intel Xeon).", "r²SCAN single point in our DFT code (104 atoms): 426 s on 16 vCPUs (AMD EPYC).", "r²SCAN single point in our DFT code, 2 runs (146 to 153 atoms): 175 to 237 s each on 16 vCPUs (AMD EPYC)."]}